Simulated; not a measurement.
{"formula": "AgGe2As3", "space_group": "Cc", "property": "surface energy and work function", "of": {"face": "(1 1 0)", "terminations": ["Ag, with As at 0.79 Å beneath it as cut", "As, with Ag at 0.65 Å beneath it as cut"]}, "method": {"name": "r²SCAN on a slab", "program": "dft", "known_error": "In our r²SCAN tests, work functions were 0.2 eV too low on average and up to 0.7 (37 faces of 16 crystals), and five elements' mean surface energies within 21% of measurement; compounds' are untested."}, "notes": ["The surface stress is rough: in our test on one face of a metal, it went from 0.8 to 1.9 N/m with the mesh and the thickness.", "The slab's two sides differ, so its energy and stress are their means, and any pair of numbers is in the order of the terminations.", "The slab is bare and stoichiometric. A learned potential (PET-OMat) chose its cut and starting positions, from which r²SCAN relaxed it, with its middle held. A reconstruction may have been missed, and no other thickness was tried."], "caution": "Some of these results are doubtful; see the notes after them.", "values": {"mean_surface_energy_J_per_m2": 0.64, "work_function_eV": [4.13, 4.61], "mean_tensile_surface_stress_averaged_over_directions_N_per_m": -0.1, "outer_atoms_move_out_from_slab_middle_A": [{"Ag": -0.72}, {"As": -1.35}]}, "structure": {"cell": {"a": 7.02, "b": 12.305, "c": 6.979, "beta": 107.91}, "sites": [["Ag", "4a", 0, 0.0816, 0], ["Ge", "4a", 0.0047, 0.2552, 0.5014], ["Ge", "4a", 0.4807, 0.0839, 0.4984], ["As", "4a", 0.1179, 0.422, 0.3728], ["As", "4a", 0.1223, 0.0931, 0.3806], ["As", "4a", 0.1274, 0.2554, 0.8802]], "relaxed_in": "r²SCAN", "starting_structure": "a calculated one from the Alexandria database", "slab": {"atoms": 24, "thickness_A": 11.7, "surface_cell": {"a": 6.98, "b": 7.08, "gamma": 98.8}}}, "ground_state": {"method": "r²SCAN", "program": "dft", "energy_above_hull_meV_per_atom": 73, "magnetic_order": "none"}, "notes_on_the_results": {"notes": ["Relaxing forms new As–As bonds of 2.52 Å.", "It moves As atoms by up to 1.5 Å, so the values are of a face that has rearranged, and may no longer end as it was cut.", "The slab has a gap of 0.12 eV, at whose middle the Fermi level is taken.", "The cut breaks 6.1 Ag–As (2.55 Å) and 4.1 Ge–As (2.40 to 2.52 Å) bonds per nm², for the two new faces together.", "Another cut of this face gives 0.6 J/m², as the mean of its two sides."]}, "run_times": {"this_property": ["The learned potential PET-OMat, first guess at the structure, which DFT may not use (12 atoms): 12 s on 4 vCPUs (AMD EPYC).", "The learned potential PET-OMat, screening and relaxations of candidate slabs, 4 runs (at most 112 atoms): from 63 s (1 face) to 4.2 min (15 faces) on 16 vCPUs, summing to 8.1 min.", "r²SCAN relaxation in a fixed cell, 4 runs (24 atoms, 36 k-points, cell with vacuum): from 65 s (7 steps) to 1.8 min (9 steps) on 16 vCPUs (AMD EPYC), summing to 5.6 min.", "r²SCAN single point, 5 runs: from 49 s to 91 s (both of those: 24 atoms, 64 k-points, cell with vacuum) on 16 vCPUs (AMD EPYC), summing to 5.5 min.", "r²SCAN single point, 2 runs (12 atoms): 87 s (640 k-points) and 5.3 min (704 k-points) on 4 vCPUs (Intel Xeon).", "r²SCAN single point with band energies, 2 runs (24 atoms, 64 k-points, bands at 20 k-points, cell with vacuum): 54 to 82 s each on 16 vCPUs (AMD EPYC).", "Together these used 6.2 vCPU-hours.", "These runs were for 4 cuts of its faces together."]}}